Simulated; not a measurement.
{"formula": "ThNiAl", "space_group": "P-62m", "property": "plasma frequency and Fermi velocity", "method": {"name": "r²SCAN", "program": "The DFT code and BoltzTraP2 26.3.1", "known_error": "In our tests on 28 metals, its plasma frequencies missed the measured ones by 13% in the median and were mostly too high, most of all in the magnets Fe and FeSn, at 1.7 and 2.6 times the measured."}, "notes": ["BoltzTraP2 interpolated the bands from 680 irreducible k-points. The sums over the Fermi surface are at 300 K, without spin–orbit coupling. The plasma frequency is Drude's, unscreened. All electrons are taken to have one mean free path λ, which isn't calculated. Correlations that make electrons heavier are left out."], "values": {"plasma_frequency_eV": 2.67, "rms_fermi_velocity_1e5_m_per_s": 3.61, "resistivity_times_mean_free_path_1e-16_ohm_m2": 28.4, "lowest_plasma_frequency_eV": 2.18, "highest_plasma_frequency_eV": 3.44, "resistivity_times_mean_free_path_along_best_axis_1e-16_ohm_m2": 16.0, "resistivity_times_mean_free_path_along_worst_axis_1e-16_ohm_m2": 46.4}, "structure": {"cell": {"a": 7.025, "c": 4.07}, "sites": [["Th", "3f", 0.4235, 0, 0], ["Ni", "1a", 0, 0, 0], ["Ni", "2d", "1/3", "2/3", 0.5], ["Al", "3g", 0.7728, 0, 0.5]], "relaxed_in": "r²SCAN", "starting_structure": "a calculated one from the Materials Project"}, "ground_state": {"method": "r²SCAN", "program": "dft", "energy_above_hull_meV_per_atom": 0, "magnetic_order": "none"}, "notes_on_the_results": {"notes": ["The plasma frequency is 2.18 eV in the ab plane and 3.44 along c, with a root mean square of 2.67. On their own k-mesh, these sums have 0.40 states per eV and atom at the Fermi level.", "The resistivity times λ is 46.4 × 10⁻¹⁶ Ω m² in the ab plane and 16.0 along c, with a harmonic mean of 28.4."]}, "run_times": {"this_property": ["r²SCAN single point with band energies (9 atoms, 360 k-points, bands at 56 k-points): 35 s on 4 vCPUs (AMD EPYC).", "r²SCAN single point with band energies, 6 runs (9 atoms, 360 k-points): from 11 s (bands at 126 k-points) to 29 s (bands at 680 k-points) on 16 vCPUs (AMD EPYC), summing to 1.9 min.", "BoltzTraP2, band interpolation and Boltzmann transport, 4 runs (9 atoms, 6 bands): from 3 s (126 irreducible k-points) to 6 s (680 irreducible k-points) on 4 vCPUs (Intel Xeon), summing to 16 s.", "Together these used 34 vCPU-minutes."]}}